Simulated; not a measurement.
{"material": "amorphous La₂Hf₂O₇", "defect": "In in place of Hf", "method": "These results are calculated by density functional theory, in the hybrid HSE06 unless a key names another functional. The film is modelled by 6 periodic cells, with no surface, which were chosen from 8 for a low energy and a wide gap. First the learned potential PET-MAD-S 1.6 quenched them from the melt at about 80 K/ps, with springs to keep hot anions from pairing. r²SCAN then aged each by keeping whichever of over 100 local disturbances lowered it, and r²SCAN+rVV10 relaxed it to zero stress. Plain r²SCAN then relaxed its atoms once more. Each site is a random Hf atom of a cell. The film only relaxes about the defect, and isn't melted or annealed with it, so an impurity that was there during growth may be bonded otherwise. Our plane-wave PAW DFT code relaxed each charge at fixed volume and spin, first in r²SCAN (500 eV) from distorted starts and from the neighbouring charges' structures, and then in HSE06 (450 eV) from the best of those, at Γ. Spin–orbit coupling and zero-point motion are left out. Charged cells have Kumagai and Oba's correction, and vertical levels that of Gake et al., both in our own code, with the film's dielectric constants from perturbation theory in r²SCAN, at Γ in one to three of its cells.", "known_error": "In our tests, mostly on vacancies, H and main-group guests in oxides and nitrides, a site's thermodynamic level in HSE06 moved by 0.05 eV in VASP at the same structures (root mean square), by 0.2 in a cell four times as large, and by 0.2 with 60% more starts, which moved a mean of six sites by 0.1. Most hardly moved, and a few by 1 eV or more. Those starts moved HSE06's vertical levels by 0.4 eV, and formation energies in both HSE06 and r²SCAN by 0.2, apart from two sites in Si₃N₄. Where we compared them, HSE06's gaps of such cells lay from about 1.5 eV under measured ones (SiO₂ and AlN) to about 1 over (Nb₂O₅), so whether a level near an edge is in a real film's gap isn't settled.", "check_against_measurements": "In HSE06, eleven vertical levels in amorphous oxides were 0.9 eV from measured absorption, photoemission and detrapping energies (root mean square), which misses our bar of 0.6, though an absorption also has the attraction that these leave out. The error in a change was 1.2 eV, against 2.1 for predicting none. HSE06's thermodynamic levels in two silicate glasses failed against redox potentials in melts: under 80% of pairs were in order, and changes were worse than predicting none. A melt compensates each charge and these cells don't, and the errors follow the defect's charge, by about 1 eV for each unit.", "definitions": "A level is the Fermi level at which two relaxed charges are equal in energy, whatever barrier lies between them. A vertical level keeps the atoms of its first charge, and has no attraction between electron and hole. Each method's edges are its own highest filled and lowest empty levels of the same cell with nothing added. They can be tail states, and they and the film's own traps can lie on the miscoordinated atoms that a fast quench leaves. U is the level at which a charge gains an electron less that at which it loses one. It is given only at sites where every carrier is on or beside the defect, and the spin on the In changes in both steps with no bond between anions made or broken, so its mean needn't be the difference of the mean levels. A carrier counts as spread if under about half of it lies in a sphere of 15 atoms' volume. So small a cell can't hold a shallow, hydrogen-like state. A state with no unpaired electron is spin-restricted. Each method has its own state of each charge, which is the lowest that it found, except that one with a spread carrier has to be 0.7 eV lower to count, and one with a carrier trapped elsewhere 0.5 eV. Charges that weren't tried can be lower, as the film itself can trap further carriers. A bond is any contact within 0.45 Å of the covalent radii's sum that no third atom bridges at over 80°. Formation energies have the Fermi level at the method's own valence edge, and exchange atoms with tetragonal In and hcp Hf. They leave out what the glass itself gained, where undoing the defect shows a gain. If the In held all the change, its formal valence would be the charge plus 4. An atom's spin or share is that in its Voronoi cell.", "charges_tried": ["0", "−1", "−2", "−3"], "site": "6 of 6", "place_angstrom": [9.27, 10.2, 3.89], "bonds_of_the_Hf_that_was_there_in_r2scan": "O at 2.04, O at 2.06, O at 2.09, O at 2.09, O at 2.12, O at 2.15 Å", "the_host_cells_atoms_by_number_of_bonds_in_r2scan": {"Hf": {"5": 4, "6": 14, "7": 2}, "La": {"6": 4, "7": 9, "8": 5, "9": 2}, "O": {"2": 1, "3": 21, "4": 42, "5": 6}}, "structure_before_relaxing_made_from_the_r2scan_host": {"lattice_angstrom": [[11.973, 0.012, -0.016], [0.012, 11.508, 0.212], [-0.016, 0.212, 11.864]], "positions_angstrom": {"Hf1": [10.9, 8.78, 0.99], "Hf2": [3.92, 0.86, 1.84], "Hf3": [9.45, 5.46, 1.8], "Hf4": [8.65, 1.18, 5.83], "Hf5": [4.25, 6.59, 11.87], "Hf6": [7.17, 8.14, 1.82], "Hf7": [6.09, 4.37, 1.38], "Hf8": [9.15, 7.22, 5.05], "Hf9": [11.03, 8.84, 9.64], "Hf10": [0.16, 7.12, 3.67], "Hf11": [0.61, 10.91, 2.6], "Hf12": [4.72, 2.57, 11.09], "Hf13": [8.32, 10.14, 11.08], "Hf14": [2.32, 0.95, 8.49], "Hf15": [7.51, 0.7, 1.78], "Hf16": [5.43, 7.11, 8.13], "Hf17": [0.5, 5.85, 0.44], "Hf18": [10.63, 4.83, 9.7], "Hf19": [2.55, 6.43, 5.72], "La20": [7.87, 6.75, 10.68], "La21": [3.52, 3.91, 7.59], "La22": [8.17, 9.4, 7.57], "La23": [10.73, 2.1, 3.0], "La24": [4.81, 10.02, 10.86], "La25": [6.11, 0.85, 8.06], "La26": [2.03, 1.14, 5.18], "La27": [2.38, 4.13, 2.82], "La28": [5.77, 9.95, 4.69], "La29": [3.11, 8.36, 2.64], "La30": [7.88, 4.62, 7.47], "La31": [3.19, 9.53, 7.08], "La32": [0.95, 2.59, 11.42], "La33": [10.92, 1.36, 8.3], "La34": [1.48, 6.65, 9.14], "La35": [11.65, 9.63, 6.37], "La36": [8.36, 2.73, 11.12], "La37": [5.54, 2.18, 4.71], "La38": [11.76, 4.17, 5.85], "La39": [5.72, 6.07, 4.36], "O40": [1.28, 5.56, 4.44], "O41": [7.33, 2.75, 6.08], "O42": [3.36, 7.13, 7.6], "O43": [3.71, 10.76, 5.29], "O44": [0.57, 4.78, 10.4], "O45": [0.65, 4.05, 1.26], "O46": [6.18, 4.0, 3.33], "O47": [9.81, 8.0, 6.74], "O48": [10.39, 4.13, 7.82], "O49": [10.37, 5.54, 11.78], "O50": [1.6, 6.52, 2.13], "O51": [5.59, 8.24, 2.98], "O52": [10.62, 2.73, 10.26], "O53": [3.95, 7.62, 4.88], "O54": [0.37, 1.1, 1.44], "O55": [0.27, 11.3, 4.45], "O56": [4.21, 1.91, 6.73], "O57": [7.97, 4.56, 0.73], "O58": [7.68, 6.02, 5.65], "O59": [5.67, 0.47, 2.84], "O60": [3.89, 11.07, 8.88], "O61": [7.95, 8.91, 4.85], "O62": [5.5, 5.18, 7.59], "O63": [4.57, 0.56, 11.78], "O64": [6.98, 10.54, 9.57], "O65": [6.76, 0.09, 5.89], "O66": [8.96, 8.67, 9.75], "O67": [10.04, 4.19, 3.05], "O68": [8.24, 6.74, 2.93], "O69": [0.88, 0.83, 9.75], "O70": [9.0, 8.17, 0.66], "O71": [8.63, 1.03, 7.84], "O72": [10.56, 8.61, 4.11], "O73": [3.9, 8.3, 0.52], "O74": [3.51, 2.04, 3.46], "O75": [5.0, 4.6, 11.41], "O76": [1.57, 5.28, 7.17], "O77": [6.25, 2.41, 9.78], "O78": [0.03, 8.04, 11.41], "O79": [7.87, 0.39, 11.73], "O80": [1.45, 2.37, 7.29], "O81": [3.27, 2.47, 9.64], "O82": [7.38, 6.99, 8.41], "O83": [0.79, 8.71, 8.48], "O84": [0.81, 2.84, 4.17], "O85": [2.38, 6.3, 11.37], "O86": [0.66, 8.92, 2.25], "O87": [4.34, 5.53, 1.93], "O88": [7.73, 10.12, 2.48], "O89": [8.55, 4.74, 9.77], "O90": [3.21, 2.45, 0.76], "O91": [10.98, 6.78, 9.23], "O92": [10.46, 10.18, 11.24], "O93": [8.55, 0.73, 3.67], "O94": [9.59, 10.79, 5.82], "O95": [1.53, 11.2, 7.26], "O96": [5.04, 7.38, 10.07], "O97": [10.53, 10.5, 2.21], "O98": [6.37, 6.52, 0.77], "O99": [2.69, 10.86, 2.4], "O100": [8.95, 1.99, 1.43], "O101": [11.03, 6.82, 1.89], "O102": [10.78, 6.1, 4.76], "O103": [10.59, 10.38, 8.38], "O104": [6.18, 2.34, 0.9], "O105": [5.63, 8.85, 7.11], "O106": [10.41, 2.08, 5.74], "O107": [6.72, 9.26, 11.9], "O108": [1.3, 8.08, 5.16], "O109": [3.8, 4.85, 5.26], "In110": [9.27, 10.2, 3.89]}}, "gap_in_hse06_ev": 5.37, "gap_in_r2scan_ev": 4.3, "levels": [{"charges": "0/−1", "above_valence_edge_in_hse06_ev": 0.67, "below_conduction_edge_in_hse06_ev": 4.7, "above_valence_edge_in_r2scan_ev": 0.06, "notes_on_hse06": ["Here the spin changes on the atoms beside the In, and hardly on the In itself."]}, {"charges": "−1/−2", "above_valence_edge_in_hse06_ev": 4.43, "below_conduction_edge_in_hse06_ev": 0.93, "above_valence_edge_in_r2scan_ev": 3.56}, {"charges": "−2/−3", "above_valence_edge_in_hse06_ev": 3.53, "below_conduction_edge_in_hse06_ev": 1.84, "above_valence_edge_in_r2scan_ev": 2.79}, {"charges": "−1/−3", "above_valence_edge_in_hse06_ev": 3.98, "below_conduction_edge_in_hse06_ev": 1.39, "above_valence_edge_in_r2scan_ev": 3.18}], "vertical_levels": [{"from_charge": "0", "to_charge": "−1", "above_valence_edge_in_hse06_ev": 2.33, "below_conduction_edge_in_hse06_ev": 3.03}, {"from_charge": "−2", "to_charge": "−1", "above_valence_edge_in_hse06_ev": 2.52, "below_conduction_edge_in_hse06_ev": 2.85}, {"from_charge": "−2", "to_charge": "−3", "above_valence_edge_in_hse06_ev": 4.86, "below_conduction_edge_in_hse06_ev": 0.5}, {"from_charge": "−3", "to_charge": "−2", "above_valence_edge_in_hse06_ev": 2.15, "below_conduction_edge_in_hse06_ev": 3.21}], "u_by_charge_in_hse06_ev": {"−2": -0.91}, "states_in_hse06": [{"charge": "0", "unpaired_electrons": 1, "carriers": "on or beside the defect", "lowest_of_the_charges_tried_at_fermi_levels": "below 0.67 eV", "formation_energy_in_r2scan_ev": 7.77, "bonds_of_the_added_In": "O at 2.11, O at 2.13, O at 2.13, O at 2.17, O at 2.19, O at 2.23 Å", "atoms_with_most_spin": [{"atom": "O94", "spin": 0.59, "from_the_added_atom_angstrom": 2.2, "bonds": "In at 2.17, Hf at 2.25, La at 2.52, La at 2.57 Å"}, {"atom": "O61", "spin": 0.37, "from_the_added_atom_angstrom": 2.2, "bonds": "Hf at 2.16, In at 2.23, La at 2.43, La at 2.58 Å"}], "other_minima": [{"uncorrected_energy_over_this_in_hse06_ev": -0.39, "unpaired_electrons": 1, "carriers": "some trapped elsewhere in the film"}, {"uncorrected_energy_over_this_in_hse06_ev": 0.12, "unpaired_electrons": 1}], "unpaired_electrons_tried_in_either_method": [1], "starts": {"HSE06": 4, "r²SCAN": 9}, "largest_force_ev_per_angstrom": 0.025, "relaxed_positions_of_atoms_that_moved_over_0.15_angstrom": {"O41": [7.44, 2.92, 5.94], "O58": [7.64, 6.18, 5.67], "O61": [8.02, 9.08, 5.07], "O65": [6.68, 0.29, 5.84], "O94": [9.42, 10.69, 5.88], "O97": [10.63, 10.53, 2.08], "O106": [10.46, 1.92, 5.85], "In110": [9.36, 10.26, 3.75]}}, {"charge": "−1", "unpaired_electrons": 0, "lowest_of_the_charges_tried_at_fermi_levels": "above 0.67 eV and below 3.98 eV", "formation_energy_in_r2scan_ev": 7.83, "correction_included_in_hse06_ev": 0.17, "bonds_of_the_added_In": "O at 2.11, O at 2.13, O at 2.15, O at 2.18, O at 2.24, O at 2.28 Å", "unpaired_electrons_tried_in_either_method": [0], "starts": {"HSE06": 1, "r²SCAN": 10}, "largest_force_ev_per_angstrom": 0.038, "relaxed_positions_of_atoms_that_moved_over_0.15_angstrom": {"O61": [7.86, 8.84, 4.98], "O93": [8.44, 0.83, 3.71]}}, {"charge": "−2", "unpaired_electrons": 1, "carriers": "on or beside the defect", "formation_energy_in_r2scan_ev": 11.39, "correction_included_in_hse06_ev": 0.46, "bonds_of_the_added_In": "O at 2.10, O at 2.17, O at 2.19, O at 2.30, La at 3.37 Å", "atoms_with_most_spin": [{"atom": "In110", "spin": 0.4}, {"atom": "O94", "spin": 0.12, "from_the_added_atom_angstrom": 2.2, "bonds": "Hf at 2.06, In at 2.17, La at 2.46, La at 2.71 Å"}], "other_minima": [{"uncorrected_energy_over_this_in_hse06_ev": 0.06, "unpaired_electrons": 1}], "unpaired_electrons_tried_in_either_method": [1], "starts": {"HSE06": 2, "r²SCAN": 13}, "largest_force_ev_per_angstrom": 0.024, "relaxed_positions_of_atoms_that_moved_over_0.15_angstrom": {"Hf2": [3.62, 0.85, 1.78], "Hf9": [10.93, 8.81, 9.54], "Hf11": [0.87, 10.78, 2.61], "Hf15": [7.37, 0.71, 1.91], "La22": [8.03, 9.35, 7.53], "La29": [3.22, 8.15, 2.62], "La30": [7.84, 4.46, 7.52], "La32": [1.12, 2.61, 11.37], "La37": [5.56, 2.24, 4.53], "La39": [5.87, 6.18, 4.63], "O41": [6.97, 2.57, 6.34], "O43": [3.84, 10.84, 5.42], "O46": [6.09, 4.17, 3.37], "O48": [10.44, 3.99, 7.86], "O54": [1.37, 0.96, 1.47], "O56": [4.01, 1.85, 6.83], "O58": [7.98, 5.67, 5.62], "O59": [5.44, 0.43, 2.67], "O61": [7.44, 8.38, 5.24], "O62": [5.49, 5.19, 7.38], "O63": [4.42, 0.64, 11.76], "O65": [6.85, -0.23, 6.2], "O70": [9.04, 8.34, 0.74], "O71": [8.69, 1.26, 7.87], "O83": [0.67, 8.66, 8.38], "O88": [7.63, 10.13, 2.66], "O90": [3.32, 2.66, 0.75], "O93": [7.65, 1.24, 3.91], "O97": [10.97, 10.66, 1.81], "O99": [2.92, 10.52, 2.54], "O100": [8.98, 1.86, 1.58], "O105": [5.51, 8.84, 7.36], "O106": [10.2, 2.16, 5.45], "In110": [9.57, 10.44, 3.63]}}, {"charge": "−3", "unpaired_electrons": 0, "carriers": "on or beside the defect", "lowest_of_the_charges_tried_at_fermi_levels": "above 3.98 eV", "formation_energy_in_r2scan_ev": 14.18, "correction_included_in_hse06_ev": 0.89, "bonds_of_the_added_In": "O at 2.14, O at 2.25, O at 2.43, La at 3.27 Å", "unpaired_electrons_tried_in_either_method": [0, 2], "starts": {"HSE06": 1, "r²SCAN": 21}, "largest_force_ev_per_angstrom": 0.025, "relaxed_positions_of_atoms_that_moved_over_0.15_angstrom": {"Hf1": [11.08, 8.89, 0.86], "Hf2": [3.7, 0.9, 1.79], "Hf9": [10.92, 8.78, 9.5], "Hf11": [1.0, 10.81, 2.58], "Hf15": [7.46, 0.65, 1.98], "La29": [3.24, 8.11, 2.6], "La30": [7.85, 4.47, 7.53], "La32": [1.14, 2.6, 11.41], "La36": [8.37, 2.67, 11.28], "La37": [5.6, 2.24, 4.55], "La39": [5.88, 6.16, 4.65], "O41": [6.99, 2.57, 6.39], "O46": [6.1, 4.18, 3.37], "O48": [10.43, 3.98, 7.87], "O51": [5.61, 8.03, 3.04], "O54": [1.54, 1.05, 1.57], "O56": [4.02, 1.84, 6.85], "O58": [8.01, 5.65, 5.62], "O59": [5.51, 0.52, 2.75], "O61": [7.42, 8.36, 5.28], "O62": [5.49, 5.22, 7.33], "O63": [4.46, 0.66, 11.76], "O65": [6.8, -0.2, 6.13], "O67": [10.18, 4.13, 3.02], "O70": [9.09, 8.54, 0.86], "O71": [8.69, 1.19, 7.89], "O75": [5.14, 4.68, 11.33], "O79": [7.86, 0.32, 11.87], "O82": [7.33, 6.84, 8.38], "O83": [0.68, 8.65, 8.36], "O86": [0.78, 8.8, 2.35], "O87": [4.24, 5.56, 1.81], "O88": [7.36, 10.07, 2.67], "O90": [3.39, 2.71, 0.75], "O92": [10.46, 10.13, 11.02], "O93": [7.75, 1.37, 3.93], "O94": [9.43, 10.8, 5.81], "O97": [11.39, 10.8, 1.43], "O99": [3.04, 10.51, 2.45], "O100": [9.02, 1.88, 1.54], "O105": [5.49, 8.87, 7.36], "O106": [10.25, 2.11, 5.53], "In110": [9.57, 10.47, 3.59]}}]}